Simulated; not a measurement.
{"formula": "InTe", "space_group": "Fm-3m", "property": "the optical frequencies, with the atoms that move in each", "method": {"name": "lattice dynamics at Γ, starting from the crystal as relaxed in revTPSS", "program": "VASP 6.6.1", "run_in": "revTPSS", "as_run": ["VASP calculated the vibrations at Γ from displacements in revTPSS, for the relaxed crystal."], "in_general": "The harmonic frequencies at the zone centre of the primitive cell are calculated in the ground state's own method and magnetic order, for a metal or an insulator. They leave out the longitudinal shift, anharmonicity and the rest of the zone, so they can't show that a crystal is stable. Against 15 or more crystals' measurements, r²SCAN's and HSE06's highest frequency was typically 2 or 3% off, more if soft. Our DFT code gives the force constants, or VASP the forces on displaced atoms, from which our own scripts take them. The scripts impose the crystal's symmetry and the acoustic sum rule, and find the modes."}, "notes": ["VASP calculated the vibrations at Γ from displacements in revTPSS, for the relaxed crystal."], "values": {"lowest_optical_vibration_at_Γ_in_cm⁻¹": 88, "highest_vibration_at_Γ_without_the_longitudinal_shift_in_cm⁻¹": 88}, "structure": {"cell": {"a": 6.181}, "sites": [["In", "4a", 0, 0, 0], ["Te", "4b", 0.5, 0.5, 0.5]], "relaxed_in": "revTPSS", "starting_structure": "a measured one from the Crystallography Open Database"}, "notes_on_the_results": {"notes": ["Optical vibrations at Γ in cm⁻¹: 88 (×3). Its kinetic energy is 53% In and 47% Te.", "Each element's frequency in cm⁻¹, if one of its atoms moved in every primitive cell, all in step, with the other atoms held, as a root mean square over sites and directions: In 64 and Te 61. The root mean square of all the frequencies at Γ, with the three acoustic ones as zero, is 62 cm⁻¹."]}, "run_times": {"this_calculation": ["VASP, revTPSS forces in one displaced cell for Γ phonons, 2 runs (2 atoms, 15×15×15 k-mesh): 62 s to 1.9 min each on 16 vCPUs."]}}